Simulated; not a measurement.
{"material": "LaRh₂ on H-terminated diamond(111)", "family": "contacts to diamond", "design": {"semiconductor": "diamond", "face": "(111)", "contact": "LaRh2", "termination": "H"}, "name": "LaRh₂ on H-terminated diamond(111)", "semiconductor": "diamond", "semiconductor_face": "(111)", "contact": "LaRh2", "contact_structure": "relaxed from COD 1539384", "contact_space_group": "Fd-3m", "spin": "none, so any magnetic order is left out", "terminating_element": "H", "segregated_element": null, "method": "Periodic cells of alternating semiconductor and contact, each with two interfaces and its own orientation of the contact, which takes the strain. The learned potential PET-MAD chose each cell's endings and arrangement. Our DFT code then relaxed all but the semiconductor's middle in r²SCAN (PAW, 480 eV). A barrier joins r²SCAN's Fermi level to the bulk's HSE06 band edges through the electrostatic potential in that middle, with spin–orbit coupling in the valence edge. It and the interface energy are means of the cell's two interfaces. The interface energy is against the bulk semiconductor and the strained contact, whose strain energy is the learned potential's, at the chemical potentials given, which are in the middle of any range that is left free, and against the pure element for any added atoms. That with no reservoir has each cell at the potentials that favour it least, of those that the two crystals allow. A relaxation has settled once its forces are under 0.12 eV/Å and the next step promises under 0.03 eV, or once they are under 0.35 eV/Å and two steps have gained under 0.03 eV.", "check_against_measurements": {"summary": "This method failed its comparison with measurements on such contacts. Against published hole barriers of 38 contacts on bare or terminated diamond, it was 0.62 eV off (root mean square), and 0.31 eV too high on average. The difference between two contacts or terminations was 0.66 eV off, which ties with the 0.67 eV of predicting none. Compounds and interface energies are unchecked. That comparison came before terminated faces were made to keep their order, and a rerun of most of those cases was no better. The calculated gap is 5.30 eV, against a measured 5.47 (as quoted by Baumann and Nemanich, Journal of Applied Physics 83, 2072, 1998). So these values are this method's, and aren't known to be a real contact's.", "properties": {}}, "notes": ["every interface is clean and at 0 K; the search lets the outer 3 to 4 Å of each crystal mix, which for a reactive metal can take up most or all of the contact, as that may be only 11 Å thick", "the search is short and can miss the lowest arrangement, and the barriers have no image lowering or band bending", "the k-mesh is shifted to leave out the zone's centre, so states at a band's very edge aren't sampled; a negative barrier means that the Fermi level lies in the band, and its size is rough", "VASP supplied the band edges' small steps from the k-mesh to the true extrema, and the spin–orbit shift", "each face has one terminating atom for each of its outer atoms, and the search favoured arrangements that keep that layer on it under the contact"], "electron_barrier_eV": 3.59, "hole_barrier_eV": 1.71, "hse06_band_gap_eV": 5.3, "interface_energy_J_per_m2": 0.21, "interface_energy_with_no_reservoir_J_per_m2": 0.31, "values_are": "means over the cells", "cells_without_a_result": 0, "barrier_standard_error_eV": 0.1, "barrier_standard_error_is": "from the 0.14 eV by which such a contact's cells usually scatter", "chemical_potentials_against_the_elements_eV": {"C": 0.0, "La": -1.1, "Rh": -0.55}, "cells": [{"contact_face": "(311)", "contact_strains_percent": [-2.8, -6.9], "area_angstrom2": 43.9, "formula": "C160H16La12Rh23", "electron_barrier_eV": 3.59, "hole_barrier_eV": 1.71, "interface_energy_J_per_m2": 0.22, "k_mesh": [6, 4, 1], "largest_force_eV_per_angstrom": 0.291, "relaxation_settled": true, "thickest_mixed_layer_angstrom": 0.0, "contact_atoms": 35, "contact_atoms_over_3.6_angstrom_from_the_semiconductors": 35, "structure_from_the_learned_potential": {"lattice_angstrom": [[-5.035, 0.0, 0.0], [2.518, -8.722, 0.0], [1.521, 1.562, 39.336]], "species": ["La", "Rh", "Rh", "Rh", "La", "Rh", "Rh", "Rh", "Rh", "La", "La", "H", "H", "H", "H", "H", "H", "H", "H", "C", "C", "C", "C", "C", "C", "C", "C", "C", "C", "C", "C", "C", "C", "C", "C", "C", "C", "C", "C", "C", "C", "C", "C", "C", "C", "C", "C", "C", "C", "C", "C", "C", "C", "C", "C", "C", "C", "C", "C", "C", "C", "C", "C", "C", "C", "C", "C", "C", "C", "C", "C", "C", "C", "C", "C", "C", "C", "C", "C", "C", "C", "C", "C", "C", "C", "C", "C", "C", "C", "C", "C", "C", "C", "C", "C", "C", "C", "C", "C", "C", "C", "C", "C", "C", "C", "C", "C", "C", "C", "C", "C", "C", "C", "C", "C", "C", "C", "C", "C", "C", "C", "C", "C", "C", "C", "C", "C", "C", "C", "C", "C", "C", "C", "C", "C", "C", "C", "C", "C", "C", "C", "C", "C", "C", "C", "C", "C", "C", "C", "C", "C", "C", "C", "C", "C", "C", "C", "C", "C", "C", "C", "C", "C", "C", "C", "C", "C", "C", "C", "C", "C", "C", "C", "C", "C", "C", "C", "C", "C", "H", "H", "H", "H", "H", "H", "H", "H", "La", "La", "Rh", "Rh", "Rh", "Rh", "Rh", "La", "Rh", "Rh", "La", "Rh", "La", "Rh", "Rh", "Rh", "La", "Rh", "La", "Rh", "Rh", "Rh", "La", "Rh"], "cartesian_positions_angstrom": [[0.159, -4.474, -15.162], [-1.223, -1.793, -14.891], [-2.272, -6.042, -14.928], [-3.766, -1.664, -14.778], [0.268, -7.765, -14.585], [-2.522, -3.698, -13.594], [-0.919, -5.572, -12.598], [1.542, -6.065, -12.557], [-2.67, -1.211, -12.423], [-2.129, -8.234, -12.181], [-0.056, -3.102, -12.028], [-2.51, -1.45, -9.561], [-1.223, -7.992, -9.55], [0.011, -5.817, -9.556], [-0.001, -1.424, -9.559], [-1.29, -3.648, -9.552], [-3.733, -3.646, -9.554], [-2.506, -5.806, -9.551], [1.253, -7.995, -9.554], [0.006, -5.813, -8.45], [-2.512, -1.451, -8.451], [-2.512, -5.811, -8.446], [-1.25, -7.992, -8.44], [1.267, -7.994, -8.446], [-1.255, -3.634, -8.444], [-3.767, -3.635, -8.444], [0.005, -1.451, -8.442], [0.006, -2.907, -7.974], [-2.51, -2.903, -7.965], [0.011, -7.266, -7.966], [1.264, -5.089, -7.963], [-2.51, -7.265, -7.967], [-3.77, -0.726, -7.968], [-1.252, -5.087, -7.964], [-1.254, -0.725, -7.965], [-2.518, -2.909, -6.42], [0.003, -2.909, -6.423], [1.262, -5.086, -6.418], [0.003, -7.267, -6.42], [-3.773, -0.723, -6.421], [-2.513, -7.265, -6.42], [-1.257, -0.725, -6.418], [-1.256, -5.091, -6.418], [-2.514, -4.362, -5.903], [-3.775, -2.178, -5.908], [-1.256, -2.181, -5.911], [0.003, -4.361, -5.907], [-2.515, 0.002, -5.903], [1.262, -6.54, -5.905], [-1.253, -6.542, -5.902], [-5.033, 0.002, -5.906], [-3.776, -2.181, -4.366], [-1.255, -2.18, -4.369], [-2.514, -4.359, -4.362], [0.001, -4.36, -4.365], [0.004, -8.721, -4.361], [-1.258, -6.54, -4.362], [-2.514, -8.722, -4.364], [1.261, -6.54, -4.365], [0.002, -1.453, -3.851], [1.264, -7.993, -3.853], [0.003, -5.815, -3.852], [-2.515, -1.455, -3.853], [-1.256, -7.994, -3.852], [-2.518, -5.813, -3.853], [-3.774, -3.634, -3.852], [-1.257, -3.631, -3.852], [0.0, -1.454, -2.313], [1.259, -7.995, -2.313], [0.0, -5.814, -2.313], [-2.518, -1.454, -2.313], [-1.259, -7.995, -2.313], [-2.518, -5.814, -2.313], [-3.777, -3.634, -2.313], [-1.259, -3.634, -2.313], [-3.777, -0.727, -1.799], [-2.518, -7.268, -1.799], [1.259, -5.088, -1.799], [-1.259, -0.727, -1.799], [0.0, -7.268, -1.799], [-1.259, -5.088, -1.799], [-2.518, -2.907, -1.799], [0.0, -2.907, -1.799], [-3.777, -0.727, -0.257], [-2.518, -7.268, -0.257], [1.259, -5.088, -0.257], [-1.259, -0.727, -0.257], [0.0, -7.268, -0.257], [-1.259, -5.088, -0.257], [-2.518, -2.907, -0.257], [0.0, -2.907, -0.257], [-2.518, 0.0, 0.257], [-1.259, -6.541, 0.257], [-2.518, -4.361, 0.257], [0.0, 0.0, 0.257], [1.259, -6.541, 0.257], [0.0, -4.361, 0.257], [-1.259, -2.18, 0.257], [-3.777, -2.18, 0.257], [-2.518, 0.0, 1.799], [-1.259, -6.541, 1.799], [-2.518, -4.361, 1.799], [0.0, 0.0, 1.799], [1.259, -6.541, 1.799], [0.0, -4.361, 1.799], [-1.259, -2.18, 1.799], [-3.777, -2.18, 1.799], [1.259, -7.995, 2.313], [0.0, -5.814, 2.313], [-1.259, -3.634, 2.313], [-1.259, -7.995, 2.313], [-2.518, -5.814, 2.313], [-3.777, -3.634, 2.313], [0.0, -1.454, 2.313], [-2.518, -1.454, 2.313], [1.258, -7.997, 3.854], [-0.001, -5.816, 3.852], [-1.26, -3.635, 3.854], [-1.259, -7.997, 3.854], [-2.518, -5.814, 3.851], [-3.778, -3.635, 3.852], [0.0, -1.451, 3.85], [-2.518, -1.455, 3.851], [-0.0, -7.269, 4.366], [-2.519, -2.908, 4.367], [-0.0, -2.905, 4.364], [-2.518, -7.268, 4.366], [1.258, -5.089, 4.363], [-1.259, -5.09, 4.365], [-3.776, -0.729, 4.369], [-1.26, -0.73, 4.367], [-0.001, -7.268, 5.905], [-2.516, -2.908, 5.906], [0.001, -2.91, 5.904], [-2.517, -7.267, 5.906], [1.261, -5.09, 5.903], [-1.257, -5.088, 5.904], [-3.776, -0.728, 5.909], [-1.258, -0.727, 5.906], [-1.259, -6.54, 6.42], [-1.257, -2.181, 6.419], [1.259, -6.543, 6.419], [0.002, -4.363, 6.418], [-2.517, 0.0, 6.417], [-2.516, -4.362, 6.416], [-5.035, 0.001, 6.416], [-3.776, -2.183, 6.418], [-1.258, -2.176, 7.96], [-1.258, -6.54, 7.961], [-2.516, -4.36, 7.958], [0.001, -4.357, 7.959], [-2.518, -0.002, 7.957], [1.259, -6.54, 7.959], [0.001, 0.0, 7.957], [-3.776, -2.178, 7.96], [-1.258, -7.996, 8.47], [1.259, -7.996, 8.468], [0.001, -5.811, 8.472], [-2.517, -1.453, 8.476], [-1.258, -3.63, 8.473], [-2.518, -5.813, 8.473], [0.001, -1.452, 8.475], [-3.774, -3.632, 8.475], [-1.256, -7.994, 10.018], [-0.003, -5.814, 10.018], [1.259, -7.995, 10.018], [-0.0, -1.45, 10.021], [-2.518, -1.447, 10.022], [-1.26, -3.631, 10.022], [-2.516, -5.815, 10.021], [-3.779, -3.631, 10.026], [0.002, -7.268, 10.499], [-2.516, -7.271, 10.494], [1.257, -5.089, 10.495], [-2.518, -2.902, 10.495], [-1.259, -5.085, 10.504], [-1.258, -0.725, 10.507], [-0.003, -2.903, 10.507], [-3.778, -0.723, 10.508], [-0.009, -7.253, 11.606], [-2.497, -7.271, 11.604], [1.234, -5.121, 11.605], [-1.258, -0.735, 11.612], [-2.504, -2.865, 11.603], [-1.244, -5.095, 11.612], [-3.777, -0.726, 11.611], [-0.01, -2.89, 11.614], [-3.152, -4.064, 14.178], [1.365, -7.66, 14.374], [-0.397, -6.025, 14.688], [-4.745, -1.175, 14.784], [-2.283, -1.62, 14.8], [-0.712, -3.521, 15.765], [-2.128, -5.559, 16.812], [-1.0, -8.18, 16.799], [-0.958, -1.192, 17.141], [0.412, -5.422, 17.229], [-3.403, -2.768, 17.352], [1.631, -7.521, 18.283], [-0.881, -3.579, 19.267], [-4.697, -0.842, 19.547], [-2.184, -0.776, 19.56], [-3.346, -5.192, 19.554], [-0.908, -6.797, 19.811], [-3.391, -2.828, 20.765], [1.597, -7.594, 21.739], [-2.091, -4.808, 22.027], [0.43, -4.891, 21.954], [-3.45, -0.489, 22.029], [-0.879, -2.082, 22.278], [-0.869, -6.855, 23.235]]}, "structure_relaxed_in_r2scan": {"lattice_angstrom": [[-5.035, 0.0, 0.0], [2.518, -8.722, 0.0], [1.569, 1.514, 39.551]], "species": ["La", "Rh", "Rh", "Rh", "La", "Rh", "Rh", "Rh", "Rh", "La", "La", "H", "H", "H", "H", "H", "H", "H", "H", "C", "C", "C", "C", "C", "C", "C", "C", "C", "C", "C", "C", "C", "C", "C", "C", "C", "C", "C", "C", "C", "C", "C", "C", "C", "C", "C", "C", "C", "C", "C", "C", "C", "C", "C", "C", "C", "C", "C", "C", "C", "C", "C", "C", "C", "C", "C", "C", "C", "C", "C", "C", "C", "C", "C", "C", "C", "C", "C", "C", "C", "C", "C", "C", "C", "C", "C", "C", "C", "C", "C", "C", "C", "C", "C", "C", "C", "C", "C", "C", "C", "C", "C", "C", "C", "C", "C", "C", "C", "C", "C", "C", "C", "C", "C", "C", "C", "C", "C", "C", "C", "C", "C", "C", "C", "C", "C", "C", "C", "C", "C", "C", "C", "C", "C", "C", "C", "C", "C", "C", "C", "C", "C", "C", "C", "C", "C", "C", "C", "C", "C", "C", "C", "C", "C", "C", "C", "C", "C", "C", "C", "C", "C", "C", "C", "C", "C", "C", "C", "C", "C", "C", "C", "C", "C", "C", "C", "C", "C", "C", "H", "H", "H", "H", "H", "H", "H", "H", "La", "La", "Rh", "Rh", "Rh", "Rh", "Rh", "La", "Rh", "Rh", "La", "Rh", "La", "Rh", "Rh", "Rh", "La", "Rh", "La", "Rh", "Rh", "Rh", "La", "Rh"], "cartesian_positions_angstrom": [[0.139, -4.426, -15.36], [-1.137, -1.608, -14.759], [-2.344, -5.996, -15.108], [-3.68, -1.789, -15.156], [0.195, -7.723, -14.744], [-2.517, -3.664, -13.718], [-0.856, -5.541, -12.75], [1.628, -6.109, -12.679], [-2.872, -1.201, -12.646], [-2.204, -8.275, -12.307], [-0.004, -3.226, -12.132], [-2.519, -1.456, -9.566], [-1.237, -7.99, -9.56], [0.002, -5.816, -9.568], [0.008, -1.448, -9.561], [-1.285, -3.642, -9.562], [-3.743, -3.652, -9.561], [-2.522, -5.806, -9.567], [1.234, -7.979, -9.559], [-0.001, -5.813, -8.464], [-2.514, -1.456, -8.459], [-2.518, -5.813, -8.462], [-1.258, -7.996, -8.453], [1.257, -7.992, -8.454], [-1.255, -3.636, -8.455], [-3.771, -3.639, -8.454], [0.002, -1.452, -8.45], [0.005, -2.91, -7.973], [-2.514, -2.909, -7.97], [-0.003, -7.264, -7.968], [1.257, -5.091, -7.97], [-2.516, -7.266, -7.972], [-3.771, -0.728, -7.966], [-1.259, -5.091, -7.968], [-1.259, -0.725, -7.97], [-2.515, -2.913, -6.42], [0.001, -2.907, -6.421], [1.261, -5.087, -6.421], [0.003, -7.265, -6.42], [-3.774, -0.725, -6.418], [-2.518, -7.266, -6.422], [-1.257, -0.728, -6.421], [-1.258, -5.085, -6.422], [-2.517, -4.364, -5.906], [-3.774, -2.181, -5.913], [-1.259, -2.182, -5.908], [0.001, -4.361, -5.908], [-2.515, 0.002, -5.91], [1.259, -6.539, -5.906], [-1.259, -6.54, -5.909], [-5.035, 0.001, -5.91], [-3.776, -2.183, -4.37], [-1.259, -2.184, -4.365], [-2.521, -4.366, -4.367], [-0.003, -4.363, -4.368], [-0.003, -8.72, -4.369], [-1.259, -6.537, -4.369], [-2.518, -8.72, -4.368], [1.257, -6.54, -4.366], [0.001, -1.454, -3.855], [1.257, -7.995, -3.854], [-0.003, -5.814, -3.853], [-2.519, -1.453, -3.856], [-1.261, -7.989, -3.856], [-2.519, -5.817, -3.851], [-3.78, -3.638, -3.856], [-1.262, -3.64, -3.856], [0.0, -1.454, -2.313], [1.259, -7.995, -2.313], [0.0, -5.814, -2.313], [-2.518, -1.454, -2.313], [-1.259, -7.995, -2.313], [-2.518, -5.814, -2.313], [-3.777, -3.634, -2.313], [-1.259, -3.634, -2.313], [-3.777, -0.727, -1.799], [-2.518, -7.268, -1.799], [1.259, -5.088, -1.799], [-1.259, -0.727, -1.799], [0.0, -7.268, -1.799], [-1.259, -5.088, -1.799], [-2.518, -2.907, -1.799], [0.0, -2.907, -1.799], [-3.777, -0.727, -0.257], [-2.518, -7.268, -0.257], [1.259, -5.088, -0.257], [-1.259, -0.727, -0.257], [0.0, -7.268, -0.257], [-1.259, -5.088, -0.257], [-2.518, -2.907, -0.257], [0.0, -2.907, -0.257], [-2.518, 0.0, 0.257], [-1.259, -6.541, 0.257], [-2.518, -4.361, 0.257], [0.0, 0.0, 0.257], [1.259, -6.541, 0.257], [0.0, -4.361, 0.257], [-1.259, -2.18, 0.257], [-3.777, -2.18, 0.257], [-2.518, 0.0, 1.799], [-1.259, -6.541, 1.799], [-2.518, -4.361, 1.799], [0.0, 0.0, 1.799], [1.259, -6.541, 1.799], [0.0, -4.361, 1.799], [-1.259, -2.18, 1.799], [-3.777, -2.18, 1.799], [1.259, -7.995, 2.313], [0.0, -5.814, 2.313], [-1.259, -3.634, 2.313], [-1.259, -7.995, 2.313], [-2.518, -5.814, 2.313], [-3.777, -3.634, 2.313], [0.0, -1.454, 2.313], [-2.518, -1.454, 2.313], [1.262, -7.999, 3.853], [-0.003, -5.815, 3.854], [-1.26, -3.633, 3.856], [-1.26, -7.997, 3.852], [-2.519, -5.813, 3.855], [-3.777, -3.634, 3.855], [0.002, -1.449, 3.855], [-2.516, -1.454, 3.856], [0.001, -7.27, 4.371], [-2.519, -2.908, 4.371], [-0.001, -2.904, 4.367], [-2.517, -7.266, 4.372], [1.256, -5.089, 4.37], [-1.26, -5.087, 4.368], [-3.774, -0.728, 4.366], [-1.258, -0.728, 4.367], [-0.002, -7.267, 5.914], [-2.519, -2.909, 5.913], [0.001, -2.909, 5.908], [-2.516, -7.265, 5.915], [1.257, -5.085, 5.912], [-1.262, -5.083, 5.91], [-3.777, -0.73, 5.905], [-1.256, -0.732, 5.906], [-1.258, -6.535, 6.427], [-1.258, -2.184, 6.421], [1.258, -6.538, 6.425], [-0.002, -4.359, 6.427], [-2.516, -0.004, 6.418], [-2.521, -4.361, 6.43], [-5.034, -0.002, 6.42], [-3.778, -2.182, 6.421], [-1.26, -2.181, 7.962], [-1.259, -6.543, 7.966], [-2.519, -4.36, 7.971], [-0.003, -4.359, 7.968], [-2.517, 0.001, 7.963], [1.26, -6.546, 7.966], [0.004, -0.0, 7.962], [-3.777, -2.179, 7.963], [-1.258, -7.993, 8.483], [1.263, -7.998, 8.484], [0.0, -5.815, 8.47], [-2.518, -1.454, 8.478], [-1.261, -3.633, 8.478], [-2.518, -5.816, 8.473], [-0.001, -1.454, 8.478], [-3.778, -3.633, 8.475], [-1.258, -7.996, 10.032], [-0.003, -5.816, 10.018], [1.26, -7.993, 10.033], [0.003, -1.455, 10.029], [-2.517, -1.451, 10.027], [-1.259, -3.638, 10.027], [-2.518, -5.812, 10.023], [-3.778, -3.639, 10.028], [0.0, -7.265, 10.516], [-2.516, -7.263, 10.514], [1.256, -5.094, 10.506], [-2.519, -2.908, 10.508], [-1.258, -5.092, 10.516], [-1.257, -0.727, 10.518], [0.0, -2.91, 10.515], [-3.776, -0.727, 10.524], [-0.024, -7.252, 11.622], [-2.488, -7.251, 11.62], [1.242, -5.111, 11.614], [-1.257, -0.753, 11.623], [-2.508, -2.882, 11.613], [-1.248, -5.103, 11.624], [-3.775, -0.735, 11.627], [-0.01, -2.892, 11.62], [-3.274, -3.954, 14.219], [1.429, -7.643, 14.385], [-0.397, -5.986, 14.748], [-4.906, -1.079, 14.793], [-2.42, -1.647, 14.848], [-0.764, -3.526, 15.818], [-2.151, -5.58, 16.848], [-0.96, -8.187, 16.84], [-0.934, -1.196, 17.216], [0.393, -5.403, 17.262], [-3.42, -2.766, 17.461], [1.635, -7.518, 18.317], [-0.88, -3.589, 19.328], [-4.677, -0.84, 19.578], [-2.161, -0.765, 19.645], [-3.337, -5.198, 19.608], [-0.875, -6.789, 19.872], [-3.376, -2.837, 20.824], [1.678, -7.606, 21.779], [-2.073, -4.829, 22.074], [0.446, -4.906, 22.01], [-3.408, -0.479, 22.049], [-0.832, -2.084, 22.326], [-0.831, -6.878, 23.335]]}}, {"contact_face": "(311)", "contact_strains_percent": [-2.8, -6.9], "area_angstrom2": 43.9, "formula": "C160H16La12Rh23", "electron_barrier_eV": 3.59, "hole_barrier_eV": 1.71, "interface_energy_J_per_m2": 0.21, "k_mesh": [6, 4, 1], "largest_force_eV_per_angstrom": 0.165, "relaxation_settled": true, "thickest_mixed_layer_angstrom": 0.0, "contact_atoms": 35, "contact_atoms_over_3.6_angstrom_from_the_semiconductors": 35, "structure_from_the_learned_potential": {"lattice_angstrom": [[-5.035, 0.0, 0.0], [2.518, -8.722, 0.0], [-0.754, 2.556, 39.299]], "species": ["La", "Rh", "Rh", "La", "Rh", "Rh", "Rh", "Rh", "Rh", "La", "La", "H", "H", "H", "H", "H", "H", "H", "H", "C", "C", "C", "C", "C", "C", "C", "C", "C", "C", "C", "C", "C", "C", "C", "C", "C", "C", "C", "C", "C", "C", "C", "C", "C", "C", "C", "C", "C", "C", "C", "C", "C", "C", "C", "C", "C", "C", "C", "C", "C", "C", "C", "C", "C", "C", "C", "C", "C", "C", "C", "C", "C", "C", "C", "C", "C", "C", "C", "C", "C", "C", "C", "C", "C", "C", "C", "C", "C", "C", "C", "C", "C", "C", "C", "C", "C", "C", "C", "C", "C", "C", "C", "C", "C", "C", "C", "C", "C", "C", "C", "C", "C", "C", "C", "C", "C", "C", "C", "C", "C", "C", "C", "C", "C", "C", "C", "C", "C", "C", "C", "C", "C", "C", "C", "C", "C", "C", "C", "C", "C", "C", "C", "C", "C", "C", "C", "C", "C", "C", "C", "C", "C", "C", "C", "C", "C", "C", "C", "C", "C", "C", "C", "C", "C", "C", "C", "C", "C", "C", "C", "C", "C", "C", "C", "C", "C", "C", "C", "C", "H", "H", "H", "H", "H", "H", "H", "H", "La", "La", "Rh", "Rh", "Rh", "Rh", "Rh", "La", "Rh", "Rh", "La", "Rh", "La", "Rh", "Rh", "Rh", "La", "Rh", "La", "Rh", "Rh", "Rh", "La", "Rh"], "cartesian_positions_angstrom": [[-2.914, -6.118, -15.23], [-1.603, -0.05, -15.097], [-0.492, -4.539, -15.02], [-3.012, -2.814, -14.689], [-4.141, -0.194, -14.704], [-0.238, -6.866, -13.658], [0.759, -4.52, -12.674], [-1.813, -4.976, -12.655], [-2.434, -0.64, -12.562], [-0.614, -2.256, -12.314], [-2.655, -7.397, -12.049], [-1.26, -3.653, -9.558], [-2.51, -1.444, -9.56], [-2.518, -5.778, -9.561], [-3.767, -3.643, -9.557], [0.005, -1.432, -9.555], [-1.22, -8.007, -9.56], [-0.002, -5.803, -9.561], [1.22, -8.016, -9.554], [-1.259, -3.632, -8.451], [-2.515, -1.452, -8.453], [-3.774, -3.629, -8.453], [-2.52, -5.808, -8.452], [0.002, -5.812, -8.458], [-1.252, -7.99, -8.45], [0.001, -1.451, -8.442], [1.261, -7.994, -8.447], [0.002, -2.908, -7.967], [-2.515, -7.263, -7.979], [-2.516, -2.905, -7.966], [-3.772, -0.724, -7.962], [1.258, -5.083, -7.966], [-1.259, -0.725, -7.967], [-1.257, -5.086, -7.968], [0.008, -7.263, -7.968], [-2.517, -2.909, -6.416], [0.0, -2.91, -6.415], [-3.767, -0.729, -6.413], [-2.519, -7.274, -6.425], [1.264, -5.091, -6.417], [-1.25, -0.728, -6.419], [-1.255, -5.089, -6.42], [0.001, -7.271, -6.42], [1.261, -6.545, -5.912], [-2.512, -4.364, -5.909], [-3.777, -2.181, -5.91], [-1.257, -2.181, -5.906], [0.01, -8.724, -5.908], [0.004, -4.365, -5.909], [-1.26, -6.545, -5.912], [0.01, -0.005, -5.91], [1.259, -6.538, -4.37], [-2.519, 0.006, -4.37], [-1.252, -2.172, -4.367], [-0.002, -4.361, -4.371], [-2.517, -4.354, -4.369], [-3.771, -2.177, -4.37], [-1.261, -6.536, -4.372], [2.515, -8.72, -4.372], [0.008, -1.45, -3.854], [1.259, -7.99, -3.854], [-0.002, -5.814, -3.857], [-2.514, -1.448, -3.857], [-1.263, -7.989, -3.858], [-2.518, -5.809, -3.858], [-3.78, -3.632, -3.856], [-1.256, -3.626, -3.857], [0.0, -1.454, -2.313], [1.259, -7.995, -2.313], [0.0, -5.814, -2.313], [-2.518, -1.454, -2.313], [-1.259, -7.995, -2.313], [-2.518, -5.814, -2.313], [-3.777, -3.634, -2.313], [-1.259, -3.634, -2.313], [-3.777, -0.727, -1.799], [-2.518, -7.268, -1.799], [1.259, -5.088, -1.799], [-1.259, -0.727, -1.799], [0.0, -7.268, -1.799], [-1.259, -5.088, -1.799], [-2.518, -2.907, -1.799], [0.0, -2.907, -1.799], [-3.777, -0.727, -0.257], [-2.518, -7.268, -0.257], [1.259, -5.088, -0.257], [-1.259, -0.727, -0.257], [0.0, -7.268, -0.257], [-1.259, -5.088, -0.257], [-2.518, -2.907, -0.257], [0.0, -2.907, -0.257], [-2.518, 0.0, 0.257], [-1.259, -6.541, 0.257], [-2.518, -4.361, 0.257], [0.0, 0.0, 0.257], [1.259, -6.541, 0.257], [0.0, -4.361, 0.257], [-1.259, -2.18, 0.257], [-3.777, -2.18, 0.257], [-2.518, 0.0, 1.799], [-1.259, -6.541, 1.799], [-2.518, -4.361, 1.799], [0.0, 0.0, 1.799], [1.259, -6.541, 1.799], [0.0, -4.361, 1.799], [-1.259, -2.18, 1.799], [-3.777, -2.18, 1.799], [1.259, -7.995, 2.313], [0.0, -5.814, 2.313], [-1.259, -3.634, 2.313], [-1.259, -7.995, 2.313], [-2.518, -5.814, 2.313], [-3.777, -3.634, 2.313], [0.0, -1.454, 2.313], [-2.518, -1.454, 2.313], [1.263, -7.998, 3.856], [-0.005, -5.815, 3.855], [-1.264, -3.632, 3.854], [-1.257, -7.998, 3.854], [-2.517, -5.818, 3.857], [-3.778, -3.638, 3.851], [0.002, -1.459, 3.856], [-2.518, -1.454, 3.856], [1.256, -5.091, 4.369], [-0.001, -2.914, 4.366], [-1.263, -5.085, 4.366], [-3.777, -0.73, 4.368], [-2.524, -2.908, 4.365], [0.003, -7.274, 4.362], [-2.515, -7.274, 4.366], [-1.257, -0.731, 4.361], [1.265, -5.082, 5.909], [-1.253, -5.089, 5.908], [-3.778, -0.724, 5.907], [-2.516, -7.265, 5.909], [0.001, -7.264, 5.904], [0.004, -2.91, 5.907], [-2.513, -2.911, 5.906], [-1.257, -0.724, 5.901], [-1.257, -6.542, 6.42], [-2.516, 0.001, 6.415], [0.004, -4.359, 6.424], [-1.256, -2.176, 6.417], [-3.771, -2.18, 6.417], [1.261, -6.535, 6.42], [-2.519, -8.72, 6.415], [-2.512, -4.36, 6.424], [-2.516, 0.0, 7.958], [-1.258, -6.543, 7.961], [0.001, -4.362, 7.962], [-1.256, -2.185, 7.959], [2.518, -8.723, 7.958], [-3.777, -2.182, 7.962], [-2.516, -4.36, 7.96], [1.26, -6.537, 7.964], [-1.258, -7.997, 8.473], [-2.515, -1.455, 8.468], [1.261, -7.992, 8.465], [-2.513, -5.812, 8.469], [0.001, -1.453, 8.471], [0.001, -5.812, 8.474], [-3.776, -3.639, 8.469], [-1.258, -3.64, 8.468], [-1.256, -7.989, 10.017], [1.261, -7.988, 10.011], [-2.512, -1.45, 10.015], [-2.514, -5.814, 10.013], [0.003, -1.443, 10.016], [-1.25, -3.64, 10.012], [0.007, -5.809, 10.016], [-3.77, -3.639, 10.018], [-1.253, -5.091, 10.504], [0.004, -2.899, 10.498], [0.002, -7.262, 10.492], [-2.505, -2.903, 10.499], [-3.77, -0.721, 10.492], [-2.515, -7.267, 10.493], [1.267, -5.092, 10.512], [-1.255, -0.717, 10.502], [-1.253, -5.081, 11.608], [-0.031, -2.914, 11.608], [1.269, -5.088, 11.617], [0.024, -7.264, 11.601], [-2.47, -2.912, 11.609], [-2.53, -7.259, 11.601], [-3.773, -0.708, 11.608], [-1.256, -0.71, 11.609], [-3.808, -2.378, 14.071], [-0.92, -7.524, 14.282], [-1.6, -0.454, 14.525], [-2.236, -5.275, 14.655], [0.337, -4.835, 14.694], [-1.246, -2.93, 15.649], [0.122, -0.873, 16.677], [1.486, -6.99, 16.666], [-1.031, -5.26, 17.018], [-2.419, -1.033, 17.081], [-3.618, -3.683, 17.238], [-1.122, -7.65, 18.15], [-1.108, -2.871, 19.143], [0.179, -5.691, 19.462], [-3.699, -1.265, 19.414], [-2.344, -5.601, 19.388], [1.4, -8.381, 19.676], [-3.644, -3.622, 20.641], [-1.135, -7.588, 21.606], [-2.44, -1.542, 21.808], [1.435, -5.981, 21.872], [0.078, -1.674, 21.923], [-1.148, -4.372, 22.15], [1.384, -8.316, 23.128]]}, "structure_relaxed_in_r2scan": {"lattice_angstrom": [[-5.035, 0.0, 0.0], [2.518, -8.722, 0.0], [-0.832, 2.598, 39.536]], "species": ["La", "Rh", "Rh", "La", "Rh", "Rh", "Rh", "Rh", "Rh", "La", "La", "H", "H", "H", "H", "H", "H", "H", "H", "C", "C", "C", "C", "C", "C", "C", "C", "C", "C", "C", "C", "C", "C", "C", "C", "C", "C", "C", "C", "C", "C", "C", "C", "C", "C", "C", "C", "C", "C", "C", "C", "C", "C", "C", "C", "C", "C", "C", "C", "C", "C", "C", "C", "C", "C", "C", "C", "C", "C", "C", "C", "C", "C", "C", "C", "C", "C", "C", "C", "C", "C", "C", "C", "C", "C", "C", "C", "C", "C", "C", "C", "C", "C", "C", "C", "C", "C", "C", "C", "C", "C", "C", "C", "C", "C", "C", "C", "C", "C", "C", "C", "C", "C", "C", "C", "C", "C", "C", "C", "C", "C", "C", "C", "C", "C", "C", "C", "C", "C", "C", "C", "C", "C", "C", "C", "C", "C", "C", "C", "C", "C", "C", "C", "C", "C", "C", "C", "C", "C", "C", "C", "C", "C", "C", "C", "C", "C", "C", "C", "C", "C", "C", "C", "C", "C", "C", "C", "C", "C", "C", "C", "C", "C", "C", "C", "C", "C", "C", "C", "H", "H", "H", "H", "H", "H", "H", "H", "La", "La", "Rh", "Rh", "Rh", "Rh", "Rh", "La", "Rh", "Rh", "La", "Rh", "La", "Rh", "Rh", "Rh", "La", "Rh", "La", "Rh", "Rh", "Rh", "La", "Rh"], "cartesian_positions_angstrom": [[-2.888, -6.13, -15.416], [-1.592, -0.046, -15.21], [-0.404, -4.558, -15.164], [-2.948, -2.828, -14.796], [-4.135, -0.22, -14.792], [-0.23, -6.888, -13.767], [0.67, -4.441, -12.736], [-1.882, -4.997, -12.81], [-2.383, -0.625, -12.694], [-0.561, -2.279, -12.343], [-2.723, -7.311, -12.17], [-1.265, -3.654, -9.566], [-2.521, -1.448, -9.563], [-2.515, -5.783, -9.568], [-3.772, -3.645, -9.568], [0.008, -1.439, -9.561], [-1.238, -8.005, -9.564], [-0.002, -5.802, -9.569], [1.234, -8.012, -9.561], [-1.259, -3.635, -8.461], [-2.518, -1.455, -8.456], [-3.777, -3.635, -8.463], [-2.519, -5.812, -8.46], [-0.0, -5.811, -8.465], [-1.258, -7.992, -8.456], [0.0, -1.453, -8.451], [1.257, -7.994, -8.453], [0.0, -2.909, -7.975], [-2.519, -7.265, -7.974], [-2.518, -2.91, -7.973], [-3.775, -0.725, -7.971], [1.258, -5.087, -7.971], [-1.26, -0.726, -7.972], [-1.259, -5.088, -7.971], [-0.0, -7.263, -7.972], [-2.518, -2.905, -6.424], [-0.001, -2.906, -6.424], [-3.775, -0.727, -6.421], [-2.517, -7.27, -6.423], [1.258, -5.088, -6.423], [-1.258, -0.728, -6.423], [-1.259, -5.087, -6.422], [0.001, -7.271, -6.423], [1.26, -6.542, -5.912], [-2.519, -4.36, -5.913], [-3.777, -2.18, -5.91], [-1.26, -2.18, -5.908], [0.001, -8.723, -5.908], [-0.0, -4.359, -5.912], [-1.258, -6.542, -5.913], [0.001, -0.002, -5.909], [1.259, -6.54, -4.369], [-2.518, 0.0, -4.366], [-1.258, -2.182, -4.366], [0.001, -4.361, -4.37], [-2.517, -4.362, -4.371], [-3.777, -2.182, -4.367], [-1.259, -6.54, -4.371], [2.517, -8.72, -4.367], [0.001, -1.453, -3.855], [1.258, -7.993, -3.854], [-0.001, -5.814, -3.855], [-2.517, -1.455, -3.855], [-1.26, -7.993, -3.855], [-2.518, -5.814, -3.855], [-3.775, -3.636, -3.854], [-1.259, -3.636, -3.855], [0.0, -1.454, -2.313], [1.259, -7.995, -2.313], [0.0, -5.814, -2.313], [-2.518, -1.454, -2.313], [-1.259, -7.995, -2.313], [-2.518, -5.814, -2.313], [-3.777, -3.634, -2.313], [-1.259, -3.634, -2.313], [-3.777, -0.727, -1.799], [-2.518, -7.268, -1.799], [1.259, -5.088, -1.799], [-1.259, -0.727, -1.799], [0.0, -7.268, -1.799], [-1.259, -5.088, -1.799], [-2.518, -2.907, -1.799], [0.0, -2.907, -1.799], [-3.777, -0.727, -0.257], [-2.518, -7.268, -0.257], [1.259, -5.088, -0.257], [-1.259, -0.727, -0.257], [0.0, -7.268, -0.257], [-1.259, -5.088, -0.257], [-2.518, -2.907, -0.257], [0.0, -2.907, -0.257], [-2.518, 0.0, 0.257], [-1.259, -6.541, 0.257], [-2.518, -4.361, 0.257], [0.0, 0.0, 0.257], [1.259, -6.541, 0.257], [0.0, -4.361, 0.257], [-1.259, -2.18, 0.257], [-3.777, -2.18, 0.257], [-2.518, 0.0, 1.799], [-1.259, -6.541, 1.799], [-2.518, -4.361, 1.799], [0.0, 0.0, 1.799], [1.259, -6.541, 1.799], [0.0, -4.361, 1.799], [-1.259, -2.18, 1.799], [-3.777, -2.18, 1.799], [1.259, -7.995, 2.313], [0.0, -5.814, 2.313], [-1.259, -3.634, 2.313], [-1.259, -7.995, 2.313], [-2.518, -5.814, 2.313], [-3.777, -3.634, 2.313], [0.0, -1.454, 2.313], [-2.518, -1.454, 2.313], [1.261, -7.993, 3.854], [-0.0, -5.814, 3.855], [-1.26, -3.633, 3.854], [-1.258, -7.995, 3.854], [-2.518, -5.813, 3.854], [-3.778, -3.635, 3.854], [0.001, -1.453, 3.855], [-2.517, -1.455, 3.854], [1.258, -5.088, 4.37], [-0.0, -2.906, 4.369], [-1.259, -5.086, 4.368], [-3.775, -0.727, 4.368], [-2.52, -2.908, 4.369], [0.001, -7.268, 4.368], [-2.516, -7.266, 4.368], [-1.259, -0.726, 4.366], [1.26, -5.086, 5.912], [-1.258, -5.084, 5.909], [-3.779, -0.726, 5.91], [-2.517, -7.266, 5.91], [-0.001, -7.268, 5.91], [0.0, -2.907, 5.91], [-2.517, -2.908, 5.91], [-1.258, -0.728, 5.907], [-1.258, -6.538, 6.422], [-2.517, -0.002, 6.419], [0.001, -4.36, 6.426], [-1.259, -2.18, 6.424], [-3.776, -2.18, 6.422], [1.258, -6.541, 6.422], [-2.52, -8.72, 6.424], [-2.517, -4.36, 6.426], [-2.517, 0.0, 7.962], [-1.258, -6.544, 7.964], [0.001, -4.36, 7.968], [-1.258, -2.18, 7.966], [2.518, -8.72, 7.967], [-3.778, -2.178, 7.965], [-2.519, -4.363, 7.968], [1.259, -6.54, 7.964], [-1.257, -7.996, 8.48], [-2.518, -1.453, 8.476], [1.258, -7.994, 8.476], [-2.516, -5.817, 8.478], [-0.001, -1.452, 8.48], [-0.001, -5.815, 8.478], [-3.776, -3.632, 8.479], [-1.26, -3.635, 8.477], [-1.26, -7.993, 10.03], [1.261, -7.994, 10.025], [-2.516, -1.455, 10.026], [-2.517, -5.811, 10.026], [-0.001, -1.453, 10.03], [-1.258, -3.639, 10.025], [0.001, -5.811, 10.027], [-3.776, -3.64, 10.029], [-1.258, -5.09, 10.52], [-0.0, -2.909, 10.508], [0.002, -7.266, 10.508], [-2.516, -2.91, 10.508], [-3.775, -0.727, 10.507], [-2.519, -7.264, 10.514], [1.26, -5.091, 10.523], [-1.26, -0.725, 10.516], [-1.26, -5.085, 11.625], [-0.022, -2.922, 11.616], [1.26, -5.095, 11.628], [0.022, -7.262, 11.614], [-2.494, -2.919, 11.615], [-2.535, -7.256, 11.62], [-3.774, -0.721, 11.619], [-1.262, -0.72, 11.624], [-3.773, -2.484, 14.181], [-0.935, -7.527, 14.356], [-1.603, -0.456, 14.685], [-2.158, -5.36, 14.723], [0.394, -4.807, 14.793], [-1.25, -2.917, 15.756], [0.137, -0.865, 16.788], [1.464, -6.974, 16.787], [-1.073, -5.248, 17.147], [-2.406, -1.036, 17.193], [-3.629, -3.68, 17.406], [-1.13, -7.645, 18.25], [-1.136, -2.85, 19.261], [0.145, -5.674, 19.573], [-3.715, -1.245, 19.537], [-2.374, -5.6, 19.516], [1.379, -8.375, 19.807], [-3.673, -3.604, 20.758], [-1.174, -7.558, 21.711], [-2.458, -1.533, 21.943], [1.402, -5.965, 21.976], [0.062, -1.61, 22.004], [-1.176, -4.359, 22.256], [1.336, -8.284, 23.268]]}}], "notes_on_the_results": {"notes": ["the search could add or remove atoms at the chemical potentials given, as if from a reservoir, and the interface energy includes what that gained; had the two crystals been their only source, with pure elements left over, the same cells would give 0.31 J/m², or less if those elements reacted in turn"]}, "run_times": ["structure search with the learned potential PET-MAD, 4 runs (97 to 211 atoms): 660 to 1,247 s each on 16 vCPUs (AMD EPYC).", "r²SCAN relaxation in our DFT code, 2 runs (211 atoms): 370 to 668 s each on 16 vCPUs (AMD EPYC, Intel Xeon).", "r²SCAN single point in our DFT code, 2 runs (211 atoms): 476 to 1,155 s each on 16 vCPUs (AMD EPYC, Intel Xeon)."]}